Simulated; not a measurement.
{"formula": "Na2MgB4N4H20", "space_group": "I4_1/a", "property": "electric field gradients and quadrupole couplings", "method": {"name": "r²SCAN", "program": "dft", "known_error": "In our tests on 74 crystals, 83 quadrupole couplings of various elements lay typically 10% from the measured ones, and within 25% four times in five, though small ones can be far off."}, "notes": ["The gradients are for atoms at rest. Vzz is the tensor's principal value of largest size. A coupling is the size of eQVzz/h, for the isotope's tabulated quadrupole moment Q (Stone, IAEA, INDC(NDS)-0833, 2021). A site's number counts its element's sites in the structure's order.", "Our tests had no ²H, and no ¹⁴N in a molecule. Where water or a CH₃, NH₃ or NH₄ group turns, a measured coupling is an average, and can be far smaller.", "The remaining notes are on the crystal's structure and ground state.", "The gap in r²SCAN is typically 20 to 30% too narrow, by our tests."], "values": {"sites": {"Na": {"Vzz_1e21_V_per_m2": -1.17, "asymmetry": 0.72, "isotope": "23Na", "quadrupole_coupling_size_MHz": 2.95, "highest_NQR_line_MHz": 1.59}, "Mg": {"Vzz_1e21_V_per_m2": 0.42, "asymmetry": 0.0, "isotope": "25Mg", "quadrupole_coupling_size_MHz": 2.01, "highest_NQR_line_MHz": 0.604}, "B": {"Vzz_1e21_V_per_m2": 0.7, "asymmetry": 0.24, "Vzz_axis": "towards a neighbouring N", "isotope": "11B", "quadrupole_coupling_size_MHz": 0.683, "highest_NQR_line_MHz": 0.345}, "N": {"Vzz_1e21_V_per_m2": -6.33, "asymmetry": 0.5, "isotope": "14N", "quadrupole_coupling_size_MHz": 3.13, "highest_NQR_line_MHz": 2.73}, "H1": {"Vzz_1e21_V_per_m2": 1.75, "asymmetry": 0.06, "isotope": "2H", "quadrupole_coupling_size_MHz": 0.121, "highest_NQR_line_MHz": 0.092}, "H2": {"Vzz_1e21_V_per_m2": 3.6, "asymmetry": 0.09, "isotope": "2H", "quadrupole_coupling_size_MHz": 0.249, "highest_NQR_line_MHz": 0.192}, "H3": {"Vzz_1e21_V_per_m2": 1.78, "asymmetry": 0.05, "isotope": "2H", "quadrupole_coupling_size_MHz": 0.123, "highest_NQR_line_MHz": 0.094}, "H4": {"Vzz_1e21_V_per_m2": 1.65, "asymmetry": 0.09, "isotope": "2H", "quadrupole_coupling_size_MHz": 0.114, "highest_NQR_line_MHz": 0.088}, "H5": {"Vzz_1e21_V_per_m2": 3.61, "asymmetry": 0.09, "isotope": "2H", "quadrupole_coupling_size_MHz": 0.249, "highest_NQR_line_MHz": 0.192}}}, "structure": {"origin_choice": 2, "cell": {"a": 9.368, "c": 12.299}, "sites": [["Na", "8c", 0, 0, 0], ["Mg", "4b", 0, 0.25, 0.625], ["B", "16f", 0.0444, 0.0049, 0.2288], ["N", "16f", 0.1302, 0.3769, 0.7221], ["H", "16f", -0.0115, 0.4081, 0.2992], ["H", "16f", 0.0675, 0.0831, 0.4646], ["H", "16f", 0.0653, 0.0417, 0.8122], ["H", "16f", 0.1126, 0.0684, 0.158], ["H", "16f", 0.1612, 0.0302, 0.5667]], "relaxed_in": "r²SCAN", "starting_structure": "a measured one from the Crystallography Open Database"}, "ground_state": {"method": "r²SCAN", "program": "dft", "energy_above_hull_meV_per_atom": 37, "magnetic_order": "none"}, "notes_on_the_results": {"notes": ["By Löwdin's projections, B's p orbital along the axis of Vzz holds 0.68 electrons, and the two across it 0.95 each on average. These counts move charge from anions to cations, so they compare only between sites with like neighbours, and to about 0.03 electron. In our tests such counts followed large changes of a gradient, but not always those of about 10%."]}, "run_times": {"this_property": ["r²SCAN single point with electric field gradients (62 atoms, 4×4×4 k-mesh): 6 s on 16 vCPUs (AMD EPYC).", "r²SCAN single point (62 atoms, 4×4×4 k-mesh): 12 s on 16 vCPUs (AMD EPYC).", "Together these used 4.8 vCPU-minutes."]}}